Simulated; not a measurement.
{"formula": "Y3Au3Bi4", "space_group": "I-43d", "property": "point defect", "of": {"defect": "Sn on Bi's site"}, "method": {"name": "HSE06 supercell at one k-point, with the atoms held where r²SCAN+rVV10 left them after a search in PBEsol, and corrected for its size", "program": "VASP 6.6.1, with our DFT code for the band gap and the permittivities, our DFT code for the step to the valence-band top, and pydefect 0.10.1 for the correction", "known_error": "Only two deep acceptors' levels were checked, which were 0.06 and 0.13 eV deeper than measured. Any check of this hybrid's levels against measurement, here or in the notes, used r²SCAN's step from the supercell's highest filled level to the valence-band top. None was repeated with the hybrid's own step, which is used here. That step is calculated in our DFT code, and is taken to be the same in VASP."}, "notes": ["Charges from +1 to −1 were calculated, in a supercell of 60 atoms whose images lie 10.1 Å apart. There, at one mean-value k-point, away from Γ, VASP relaxed nine defect structures with PBEsol, and then, with r²SCAN+rVV10, the best at each charge that the defect held. A relaxation stops, often at its first step in the second functional, once it is predicted to gain under 4 meV more in the first or 8 meV in the second, and that gain is counted. One that runs out of steps may have up to 50 meV left. The size correction (after Kumagai and Oba) uses a static permittivity of 38.", "Only the nearest neighbours are listed, so longer bonds may be left out.", "The remaining notes are on the crystal's structure and ground state.", "Without spin–orbit coupling, the gap in r²SCAN+rVV10 of a compound of Pb, Bi or Po can be far wider than the real one, as it is in PbTe and Bi₂Te₃.", "With spin–orbit coupling a gap in r²SCAN+rVV10 is usually too narrow, so it needn't be nearer the real one than the gap without."], "caution": "Some of these results are doubtful; see the notes after them.", "values": {"host_band_gap_eV": 0.74, "stable_charges": [0, -1], "transition_levels": [{"charges": "0/-1", "above_valence_band_eV": null, "below_conduction_band_eV": null}]}, "structure": {"cell": {"a": 10.061}, "sites": [["Y", "12a", 0.375, 0, 0.25], ["Au", "12b", 0.875, 0, 0.25], ["Bi", "16c", 0.0904, 0.0904, 0.0904]], "relaxed_in": "r²SCAN+rVV10", "starting_structure": "a calculated one from the Alexandria database"}, "ground_state": {"method": "r²SCAN+rVV10", "program": "our DFT code", "energy_above_hull_meV_per_atom": 0, "magnetic_order": "none"}, "notes_on_the_results": {"notes": ["VASP then ran HSE06 on two of the defect's structures and on the perfect cell, with the atoms held. Those are the states that were stable in r²SCAN or might become so, and the hybrid hasn't tested any other charge. The valence-band top is the perfect cell's highest level, moved by HSE06's own step from its k-point to the true top, and the gap of 0.7 eV is HSE06's by our DFT code. These values leave out spin–orbit coupling, which narrows the ground state's gap by 0.18 eV. The step from the perfect cell's highest filled level to the valence-band top is 0.18 eV, by two HSE06 runs in our DFT code on r²SCAN+rVV10's structures: the perfect supercell at its one k-point, and the crystal's own cell on a k-mesh. Having only one k-point shifts that level, usually downwards through the exact exchange, and counting the step from it cancels that error.", "A carrier is widely spread in the hybrid. In so small a cell its exchange with itself and the size correction then make its level too deep, so that isn't settled. In our tests such acceptors came out 0.15 to 0.35 eV deeper than measured.", "As the Fermi level rises through the gap, the defect's charge goes from 0 to −1. (0/−1) isn't settled, and came out 0.12 eV above the valence-band top and 0.63 eV below the conduction-band bottom. No positive state was found to be stable in the gap.", "Counting from the valence-band top, the study from r²SCAN+rVV10's energies, in the same gap, has (0/−1) at 0.06 eV.", "At a charge of −1, it has 3 Au at 2.76 Å and 6 Y at 3.28 to 3.54 Å, where Bi had 3 Au at 2.85 Å and 6 Y at 3.41 to 3.56 Å. At a charge of 0, with one unpaired electron, it has 3 Au at 2.74 Å and 6 Y at 3.38 to 3.51 Å, where Bi had 3 Au at 2.85 Å and 6 Y at 3.41 to 3.56 Å.", "At a charge of 0 a carrier has a wide orbital, which in so small a cell gains up to 0.09 eV too much by exchange with itself, so it may be bound that much less.", "The remaining notes are on the crystal's structure and ground state.", "The ground state's band edges weren't searched for again with spin–orbit coupling, so its gap with that may be too wide."]}, "run_times": {"this_property": ["Our DFT code, r²SCAN single point, 2 runs (20 atoms): 17 s (3×3×3 k-mesh) and 31 s (5×5×5 k-mesh) on 4 vCPUs (AMD EPYC).", "Our DFT code, r²SCAN single point with band energies, 3 runs (20 atoms, 4×4×4 k-mesh): from 13 s (bands at 20 k-points) to 18 s (bands at 19 k-points) on 16 vCPUs (AMD EPYC), summing to 47 s.", "Our DFT code, r²SCAN single point with band energies (20 atoms, 32 k-points, bands at 4 k-points): 23 s on 4 vCPUs (AMD EPYC).", "Our DFT code, HSE06 single point with band energies (20 atoms, 3×3×3 k-mesh, bands at 3 k-points): 2.8 min on 16 vCPUs (AMD EPYC).", "Our DFT code, r²SCAN DFPT Γ-point phonons, permittivity and Born charges with their ground state (20 atoms, 5×5×5 k-mesh, further k-points of its own for the field's response): 4.3 min on 16 vCPUs (AMD EPYC).", "pydefect, finite-size charge corrections, 9 runs: 2 to 3 s each on 4 vCPUs (AMD EPYC), summing to 26 s.", "Our DFT code, HSE06 single point of the perfect supercell for the step to the valence-band top (60 atoms, 1 k-point): 16 s on 16 vCPUs (Intel Xeon).", "Our DFT code, HSE06 single point with band edges for the step to the valence-band top (20 atoms, 64 k-points): 46 s on 16 vCPUs (Intel Xeon).", "Its runs, timed or not, include those on the perfect crystal, and the semilocal search for the defect's structures."]}}